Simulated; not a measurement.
{"formula": "Y3Ir", "space_group": "Pnma", "property": "relaxed structure and formation energy", "method": {"name": "r²SCAN", "program": "dft", "known_error": "On alloys and other crystals with few anions or none in our tests, it missed measured formation enthalpies by 0.05 eV per atom and volumes by 1.5% on average. Its competing phases and elements may have used one too. Put on one zero, their energies agreed within 0.13 meV per atom in nine of ten, but about one magnetic run in fifty ended in another state."}, "notes": ["A learned potential took the relaxation's first steps, and DFT finished it. No distortion of lower symmetry was looked for, except any that an order of spins or orbitals brings, so the crystal may be unstable against one.", "The values with spin–orbit coupling rest on a further run, with no atom moved. All the others leave it out.", "The hull is built from a list of measured and predicted phases of these elements, in the same method. Most of those were relaxed by a learned potential and then loosely by DFT, which in a few left the potential's cell as it was.", "In our tests the cohesive energies of 22 transition metals missed by 0.4 eV per atom on average, and a compound carries its elements' errors in proportion.", "The states at the Fermi level are averaged over about 0.1 eV.", "A label such as Y1 counts that element's sites, in the structure's order.", "The formation energy is relative to hcp Y (ferromagnetic in r²SCAN, unlike the real metal; the moments lower that metal by about 40 meV per Y atom) and fcc Ir.", "Our list of phases has no other structure of this formula, so none was compared."], "caution": "Some of these results are doubtful; see the notes after them.", "values": {"formation_energy_eV_per_atom": -0.598, "energy_above_hull_meV_per_atom": 2, "cohesive_energy_eV_per_atom": 5.47, "band_gap_eV": 0.0, "states_at_fermi_level_per_eV_per_atom": 0.98, "unenhanced_sommerfeld_coefficient_mJ_per_K2_per_mol_of_atoms": 2.3, "density_g_per_cm3": 7.01, "volume_Å3_per_atom": 27.17, "magnetic_order": "none", "formation_energy_with_spin_orbit_eV_per_atom": -0.593, "band_gap_with_spin_orbit_eV": 0.0, "states_at_fermi_level_with_spin_orbit_per_eV_per_atom": 0.78, "dimensions_of_bonding": 3, "is_polar": false, "nearest_neighbours_Å": {"Y–Ir": 2.74}, "neighbours": {"Y1": "2 Ir at 2.74 and 2.86 Å (137° apart) and 6 Y (2 at 3.52, 2 at 3.54 and 2 at 3.60 Å)", "Y2": "3 Ir (1 at 2.85, 1 at 2.94 and 1 at 3.27 Å) and 7 Y at 3.45 to 3.62 Å", "Ir": "8 Y at 2.74 to 3.27 Å"}, "lowest_mixture_of_other_formulas": [{"formula": "Y5Ir2", "space_group": "C2/c", "share_of_atoms": 0.875, "formation_energy_eV_per_atom": -0.685, "structure_is_from": "the Materials Project"}, {"formula": "Y", "share_of_atoms": 0.125}], "energy_above_that_mixture_meV_per_atom": 2}, "measured": ["Measured: band gap 0 eV (metallic, no gap)."], "structure": {"cell": {"a": 7.242, "b": 9.297, "c": 6.456}, "sites": [["Y", "4c", 0.0388, 0.25, 0.1312], ["Y", "8d", 0.173, 0.0644, 0.6775], ["Ir", "4c", 0.3848, 0.25, 0.9607]], "relaxed_in": "r²SCAN", "before_relaxation": {"source": "a calculated one from the Materials Project", "space_group": "Pnma", "cell": {"a": 7.261, "b": 9.285, "c": 6.458}, "sites": [["Y", "4c", 0.0383, 0.25, 0.1307], ["Y", "8d", 0.1741, 0.0646, 0.6768], ["Ir", "4c", 0.3852, 0.25, 0.9615]]}}, "notes_on_the_results": {"notes": ["The relaxed crystal is itself among the listed phases, one from the Materials Project, and the Materials Project or the COD lists a sample in its space group.", "No lower state came from starting with parallel or opposed spins.", "Spin–orbit coupling's change in the states at the Fermi level is so large that it may come from a sharp peak in the density of states, and is then unreliable."]}, "run_times": {"relaxation_and_ground_state": ["r²SCAN single point, 2 runs (16 atoms): 14 s (72 k-points, light settings) and 44 s (24 k-points, spin-polarised) on 4 vCPUs (AMD EPYC).", "r²SCAN single point, 18 runs (16 atoms): from 8 s (200 k-points) to 33 s (72 k-points, spin-polarised, light settings) on 16 vCPUs (AMD EPYC), summing to 5.9 min.", "r²SCAN relaxation (16 atoms, 96 k-points, 5 steps): 13 s on 16 vCPUs (AMD EPYC).", "r²SCAN single point with band energies (16 atoms, 96 k-points, bands at 116 k-points): 19 s on 16 vCPUs (AMD EPYC).", "r²SCAN single point with density of states (16 atoms, 54 k-points, 432-point k-mesh for the density of states): 13 s on 16 vCPUs (AMD EPYC).", "r²SCAN+SOC single point with density of states (16 atoms, 54 k-points, 432-point k-mesh for the density of states): 3.8 min on 16 vCPUs (AMD EPYC).", "Together these used 2.9 vCPU-hours."]}}